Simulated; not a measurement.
{"formula": "Sn2Sb2Te4S", "space_group": "P-3m1", "property": "Seebeck coefficient against doping and temperature", "of": {"carriers": "electrons"}, "method": {"name": "Boltzmann equation at a constant relaxation time, on r²SCAN's bands with spin–orbit coupling and without rVV10", "program": "The DFT code and BoltzTraP2 26.3.1", "known_error": "In our tests on six undoped semimetals at 300 K, it had the wrong sign in four, and missed the measured coefficients by 9 to 177 μV/K. In later tests with the DFT code on ScAs and WSi₂, whose bands overlap by over 1 eV, it had the right signs, and missed their small coefficients by up to 7 μV/K. In our tests on 18 doped crystals with gaps under 1 eV in r²SCAN, it missed 76 measured coefficients by 24 μV/K in the median, and nine in ten by under 100. Our checks add no k-points between the lines that a note describes, so a value can occasionally be off by several times what they show, above all where many bands cross near an edge, as in a supercell."}, "notes": ["The undoped values hang on the gap, and the coefficient above all on the assumption that electrons and holes have the same relaxation time.", "Each mass is that of one parabolic band with as many electrons and the same conductivity or Seebeck coefficient. Those are of the electrons alone, and count the undoped crystal's own among them.", "The values without an axis are for grains of all orientations side by side.", "While one sign of carrier conducts, the coefficient depends on how the relaxation time changes with energy, and not on its length. The second set of values has scattering in proportion to the density of states, which in doped crystals missed measurements by more, nearly always falling short, and sometimes had the wrong sign.", "Doping only moves the Fermi level in the static crystal's bands, which is crude at 10²¹ per cm³. Phonon drag and polarons are left out, and whether the crystal can be so doped or so heated isn't calculated.", "The remaining notes are on the crystal's structure and ground state.", "Without spin–orbit coupling, a narrow gap in r²SCAN+rVV10 of a compound of Sb, Te, Hg or Tl can be too wide as well as too narrow.", "With spin–orbit coupling a gap in r²SCAN+rVV10 is usually too narrow, so it needn't be nearer the real one than the gap without."], "caution": "Some of these results are doubtful; see the notes after them.", "structure": {"cell": {"a": 4.288, "c": 17.281}, "sites": [["Sn", "2d", "1/3", "2/3", 0.0904], ["Sb", "2c", 0, 0, 0.3161], ["Te", "2d", "1/3", "2/3", 0.4135], ["Te", "2d", "1/3", "2/3", 0.7998], ["S", "1a", 0, 0, 0]], "relaxed_in": "r²SCAN+rVV10", "starting_structure": "a calculated one, made by putting other elements into a structure from the Materials Project or the Crystallography Open Database and relaxing it with the learned potential PET-OMat"}, "values": {"net_doping_per_cm3": [1e+18, 1e+19, 1e+20, 1e+21], "seebeck_coefficient_microvolt_per_K": {"300 K": [-168, -124, -87, -50], "600 K": [14, -182, -172, -88], "900 K": [41, -35, -219, -118]}, "seebeck_coefficient_with_scattering_by_density_of_states_microvolt_per_K": {"300 K": [-3, 3, 9, -10], "600 K": [13, 8, 2, -17], "900 K": [13, 12, 3, -18]}, "seebeck_coefficient_by_axis_microvolt_per_K": {"a": {"300 K": [-172, -124, -75, -50], "600 K": [-9, -180, -157, -87], "900 K": [22, -48, -207, -115]}, "c": {"300 K": [null, -129, -194, -51], "600 K": [176, -203, -263, -93], "900 K": [119, 27, -274, -128]}}, "conductivity_over_relaxation_time_1e18_per_ohm_m_s": {"300 K": [0.28, 1.6, 9.0, 73], "600 K": [0.96, 1.4, 8.7, 69], "900 K": [3.3, 3.3, 8.4, 63]}, "conductivity_over_relaxation_time_by_axis_1e18_per_ohm_m_s": {"a": {"300 K": [0.4, 2.2, 12, 83], "600 K": [1.3, 2.0, 11, 78], "900 K": [4.0, 4.1, 10, 71]}, "c": {"300 K": [null, 0.2, 2.8, 52], "600 K": [0.36, 0.39, 3.8, 50], "900 K": [1.9, 1.8, 4.5, 45]}}, "undoped_seebeck_coefficient_microvolt_per_K": {"300 K": 5, "600 K": 54, "900 K": 49}, "undoped_seebeck_coefficient_with_scattering_by_density_of_states_microvolt_per_K": {"300 K": 17, "600 K": 14, "900 K": 13}, "undoped_seebeck_coefficient_by_axis_microvolt_per_K": {"a": {"300 K": -6, "600 K": 29, "900 K": 30}, "c": {"300 K": null, "600 K": 219, "900 K": 128}}, "undoped_conductivity_over_relaxation_time_1e18_per_ohm_m_s": {"300 K": 0.18, "600 K": 0.96, "900 K": 3.3}, "undoped_conductivity_over_relaxation_time_by_axis_1e18_per_ohm_m_s": {"a": {"300 K": 0.24, "600 K": 1.3, "900 K": 4.0}, "c": {"300 K": null, "600 K": 0.38, "900 K": 1.9}}, "undoped_carriers_of_each_sign_per_cm3": {"300 K": 2.9e+17, "600 K": 3.3e+18, "900 K": 1.6e+19}, "fermi_level_above_the_conduction_band_bottom_eV": {"300 K": [0.03, 0.11, 0.25, 0.47], "600 K": [0.0, 0.06, 0.21, 0.45], "900 K": [0.0, 0.02, 0.16, 0.42]}, "conductivity_mass_in_electron_masses": {"300 K": [0.12, 0.18, 0.31, 0.39], "600 K": [0.22, 0.24, 0.32, 0.41], "900 K": [0.31, 0.32, 0.35, 0.45]}, "seebeck_mass_in_electron_masses": {"300 K": [0.12, 0.22, 0.66, 1.7], "600 K": [0.33, 0.39, 0.82, 1.6], "900 K": [0.73, 0.75, 0.99, 1.5]}, "highest_power_factor_over_relaxation_time_1e10_W_per_m_K2_s": {"300 K": 18, "600 K": 54, "900 K": 89}, "doping_at_that_power_factor_per_cm3": {"300 K": 1e+21, "600 K": 8e+20, "900 K": 8e+20}, "seebeck_coefficient_at_that_power_factor_microvolt_per_K": {"300 K": -50, "600 K": -97, "900 K": -129}, "with_a_coefficient_of_at_least_100_microvolt_per_K": {"highest_power_factor_over_relaxation_time_1e10_W_per_m_K2_s": {"300 K": 2.9, "600 K": 54}, "doping_at_that_power_factor_per_cm3": {"300 K": 2e+19, "600 K": 7e+20}, "seebeck_coefficient_at_that_power_factor_microvolt_per_K": {"300 K": -100, "600 K": -102}}, "gap_of_these_bands_eV": 0.01}, "ground_state": {"method": "r²SCAN+rVV10", "program": "dft", "energy_above_hull_meV_per_atom": 29, "magnetic_order": "none"}, "notes_on_the_results": {"notes": ["The undoped crystal's own electrons and holes change the coefficient by 10 μV/K or more up to 10¹⁸ per cm³ at 300 K, up to 10¹⁹ at 600 K and up to 10²⁰ at 900 K, and the second set's often at heavier doping and lower temperature too. Those values, of which some even have their sign reversed, hang on the gap, and on giving electrons and holes the same relaxation time. r²SCAN usually makes a gap too narrow. HSE06 gives these bands a gap of 0.11 eV.", "The bands have a gap of 0.01 eV, against a gap of 0.23 eV without spin–orbit coupling. A narrow gap or an overlap can change much with the method, and these results with it.", "The sums count the calculated bands' states within 1.2 eV of the band edges, with BoltzTraP2's limit on the Fermi function's argument (fd._FD_XMAX) set to 60. For the second set, our script finds the mean squared velocity at each energy in bins of 0.005 meV, on up to eight randomly shifted k-meshes.", "BoltzTraP2 interpolated the bands from 1,248 k-points that symmetry leaves distinct, and misses further points near the edges by about 1 meV. The crystal's lattice planes lie up to 17.3 Å apart, so each k-point near a band edge was put on a line of 16 across the zone, at right angles to those planes. As a check, the sums were repeated with lines of half as many, and with a Fourier series that is smoother from one line to the next, and on a coarser mesh of the interpolated bands, each time with other random shifts. That changes the given tables of Seebeck coefficients and conductivities by 5% or less, with a coefficient's size taken as at least 86 μV/K and at most 500. Any that it changes by over 5%, or doesn't give, is null, as is an axis's coefficient wherever its conductivity is. So is any mass or power factor that rests on one, or itself changes by over 10%, or whose best doping isn't settled.", "The highest power factor is sought among the dopings of 10¹⁷ to 10²¹ per cm³ that give the coefficient the carriers' own sign, and leave the Fermi level within 0.5 eV of the gap. At 300 K it is still rising at one of those limits. At 300 and 600 K its coefficient is under 100 μV/K in size, so the carriers' own conduction of heat would leave a poor thermoelectric."]}, "run_times": {"this_property": ["r²SCAN single point, 2 runs (9 atoms): 12 s (36 k-points) and 13 s (225 k-points) on 4 vCPUs (AMD EPYC).", "r²SCAN single point with band energies (9 atoms, 98 k-points, bands at 95 k-points): 10 s on 16 vCPUs (AMD EPYC).", "r²SCAN single point with band energies, 2 runs (9 atoms, 98 k-points): 8 s (bands at 4 k-points) and 15 s (bands at 42 k-points) on 4 vCPUs (AMD EPYC).", "r²SCAN+SOC single point with band energies, 4 runs (9 atoms, 98 k-points): from 10 s (bands at 3 k-points) to 33 s (bands at 77 k-points) on 16 vCPUs (AMD EPYC), summing to 80 s.", "r²SCAN+SOC single point with band energies, 5 runs (9 atoms, 98 k-points): from 69 s to 2.1 min (both of those: bands at 224 k-points) on 16 vCPUs (Intel Xeon), summing to 8.1 min.", "BoltzTraP2, band interpolation and Boltzmann transport, 4 runs (9 atoms, 10 bands): from 46 s (632 irreducible k-points) to 72 s (1,248 irreducible k-points) on 4 vCPUs (Intel Xeon), summing to 4.0 min.", "Together these used 2.9 vCPU-hours."]}}